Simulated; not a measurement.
{"formula": "LiScO2", "space_group": "I4_1/amd", "property": "doping limits", "method": {"name": "r²SCAN supercells of the charged native defects, at one k-point, corrected for their size, and set against HSE06's band edges", "program": "VASP 6.6.1, with our DFT code for the band edges and the permittivity, and pydefect 0.10.1 for the correction", "known_error": "Where two crystals' limits differed by 0.75 eV or more, the one with the lower value had reached the higher measured carrier density in 26 of 26 p-type pairs, mostly against three oxides, and 36 of 47 n-type ones, and in wide gaps the limits can be too hopeful by 0.7 eV or more."}, "notes": ["The limits are from vacancies of Li, Sc and O; interstitial Li, Sc and O; the antisites O on Li, O on Sc, Li on O, Sc on O, Sc on Li and Li on Sc. Net charges are in brackets, with any spin. With its electrons paired, each is taken at its usual charges, or, if it has none, at growing charges of both signs, up to one that is too great for it, and beyond 4 only as far as its ions' full charges lead. Unpaired electrons are tried where one of those states has a level for them. A listed state needn't be the defect's stable one anywhere in the gap, and at a high charge may include carriers that the host traps beside it. The supercell has 96 atoms, and its images lie 10.0 Å apart. There, at one mean-value k-point, away from Γ, VASP relaxed 70 defect structures with PBEsol, and then, with r²SCAN, each defect's best at each charge that it held. A relaxation stops, often at its first step in the second functional, once it is predicted to gain under 4 meV more in the first or 8 meV in the second, and that gain is counted. One that runs out of steps may have up to 50 meV left. The size correction (after Kumagai and Oba) uses a static permittivity of 17 to 35 by axis.", "A limit is the Fermi level at which the first of these native defects costs nothing, and says nothing of whether a dopant dissolves or is shallow.", "The remaining notes are on the crystal's structure and ground state.", "The gap in r²SCAN is typically 20 to 30% too narrow, by our tests."], "caution": "Some of these results are doubtful; see the notes after them.", "structure": {"origin_choice": 2, "cell": {"a": 4.18, "c": 9.277}, "sites": [["Li", "4a", 0, 0.75, 0.125], ["Sc", "4b", 0, 0.25, 0.375], ["O", "8e", 0, 0.25, 0.1461]], "relaxed_in": "r²SCAN", "starting_structure": "a calculated one from the Materials Project"}, "values": {"host_band_gap_eV": 5.75, "p_type_limit_above_valence_band_eV": 1.29, "n_type_limit_below_conduction_band_eV": 0.22, "growth_for_these_limits": "the best for each doping"}, "ground_state": {"method": "r²SCAN", "program": "our DFT code", "energy_above_hull_meV_per_atom": 0, "magnetic_order": "none"}, "notes_on_the_results": {"notes": ["Aligned by the mean electrostatic potential, HSE06's valence-band top lies 0.72 eV below r²SCAN's, and its conduction-band bottom 0.49 eV above r²SCAN's, whose gap is 4.55 eV with the supercell's settings. The chemical potentials are bounded by the crystal's competing phases, calculated in our DFT code with r²SCAN at 0 K, and by O₂ at 1000 K and 1 bar, with free energies from CODATA and the NIST-JANAF tables. Any lower form of its own formula is ignored.", "p-type limit: 1.29 eV, counted from the valence-band top into the gap. With the Fermi level there, Sc on Li (2+) costs nothing. This is in the growth that favours p-type doping most, with chemical potentials, counted from the elements at 0 K, of −2.42 eV for Li, −8.37 eV for Sc and −1.10 eV for O, in equilibrium with O₂ gas at 1000 K and 1 bar and solid Li₂O from the Materials Project.", "In that growth, with the Fermi level at the valence-band top, the formation energies, in the order in which the donors would pin it, are −2.59 eV for Sc on Li (2+), −3.01 eV for interstitial Sc (3+), −0.98 eV for interstitial Li (+), −1.44 eV for the O vacancy (2+), −1.83 eV for Li on O (3+), −2.95 eV for Sc on O (5+), −0.79 eV for Sc on O (4+, spin 1/2), 1.10 eV for Li on O (2+, spin 1/2), 1.65 eV for interstitial Sc (2+, spin 1/2), 2.77 eV for Sc on O (3+), 2.66 eV for O on Li (2+, spin 1/2), 1.80 eV for the O vacancy (+, spin 1/2), 2.24 eV for Sc on Li (+, spin 1/2), 3.40 eV for O on Li (+), 7.61 eV for Sc on O (2+, spin 1/2), 5.16 eV for Li on O (+), 5.70 eV for O on Sc (+) and 12.62 eV for Sc on O (+, spin 1). For a lower form of Sc on O (5+) there is only a rough estimate from PBEsol, by which it would pin the Fermi level later. Sc on Li (2+) has 6 O at 2.06 to 2.27 Å, where Li had 6 O at 2.10 to 2.52 Å.", "n-type limit: 0.22 eV, counted from the conduction-band bottom into the gap. With the Fermi level there, Li on Sc (2−) costs nothing. This is in the growth that favours n-type doping most, with chemical potentials, counted from the elements at 0 K, of −0.13 eV for Li, 0.00 eV for Sc and −6.43 eV for O, in equilibrium with elemental Sc and solid Sc₂O₃ from the Materials Project.", "In that growth, with the Fermi level at the conduction-band bottom, the formation energies, in the order in which the acceptors would pin it, are −0.44 eV for Li on Sc (2−), −0.14 eV for the Li vacancy (−), 0.61 eV for the Sc vacancy (3−), 4.32 eV for O on Sc (5−), 2.85 eV for O on Li (3−), 2.88 eV for interstitial O (2−), 4.68 eV for Sc on O (3−, spin 1), 6.64 eV for O on Sc (4−, spin 1/2), 5.15 eV for Sc on O (2−, spin 3/2), 5.44 eV for O on Li (2−, spin 1/2), 8.17 eV for O on Sc (3−), 5.84 eV for the Sc vacancy (2−, spin 1/2), 4.81 eV for Sc on O (−, spin 1), 5.57 eV for interstitial O (−, spin 1/2), 12.00 eV for O on Sc (2−, spin 1/2), 7.57 eV for O on Li (−) and 16.01 eV for O on Sc (−). Where a defect costs more at a greater charge, by these energies it never takes that charge with the Fermi level in the gap. Li on Sc (2−) has 6 O at 2.15 to 2.24 Å, where Sc had 6 O at 2.11 Å.", "HSE06 often falls short in a gap this wide. DD-RSH-CAM, a hybrid whose exact exchange follows the crystal's screening in r²SCAN, puts the band edges 7.5 eV apart, by our DFT code and without spin–orbit coupling. In oxides that is often 0.5 eV or more too wide. With its edges in place of HSE06's, the same defects would give a p-type limit of 2.20 eV and an n-type limit of 1.01 eV. In our tests on four oxides and nitrides, published n-type limits lay within about 0.2 eV of DD-RSH-CAM's, and three p-type ones between the two hybrids'.", "O on Li (3+), O on Sc (3+), O on Sc (2+) and Li on Sc (−) are left out, since each doesn't hold that charge here, and takes electrons from the valence band or from distant atoms. Li on O (−) is left out, since it doesn't hold that charge here, and gives electrons to the conduction band or to distant atoms. Whether a defect holds a charge was tested only in PBEsol or r²SCAN, so a state that is left out might be held with the Fermi level between r²SCAN's band edge and HSE06's. The n-type limit lies beyond r²SCAN's own band edge, so such a state could pin the Fermi level sooner. A hole or an electron in a wide orbital that is made of a band's own states is taken to move with that band's edge from r²SCAN to HSE06. The formation energies above include that change, which is 0.72 eV for the Sc vacancy (2−, spin 1/2), 0.98 eV for Sc on O (−, spin 1), 0.98 eV for Sc on O (3−, spin 1) and 1.47 eV for Sc on O (2−, spin 3/2).", "The remaining notes are on the crystal's structure and ground state.", "Learned potentials relaxed some other structures of this formula and put them higher, and DFT didn't calculate them, so one may still be lower."]}, "run_times": {"this_property": ["Our DFT code, r²SCAN single point (8 atoms, 128 k-points): 4 s on 4 vCPUs (Intel Xeon 6975P-C).", "Our DFT code, HSE06 single point with band energies (8 atoms, 75 k-points, bands at 2 k-points): 14 s on 16 vCPUs (Intel Xeon).", "Our DFT code, r²SCAN single point with band energies (8 atoms, 245 k-points, bands at 4 k-points): 10 s on 4 vCPUs (Intel Xeon).", "Our DFT code, r²SCAN DFPT Γ-point phonons, permittivity and Born charges with their ground state (8 atoms, 128 k-points, further k-points of its own for the field's response): 22 s on 4 vCPUs (AMD EPYC).", "pydefect, finite-size charge corrections, 107 runs: 2 to 4 s each on 4 vCPUs, summing to 5.2 min.", "Our DFT code, r²SCAN DFPT permittivity and Born charges with their ground state (8 atoms, 128 k-points, further k-points of its own for the field's response): 12 s on 4 vCPUs (Intel Xeon Platinum 8259CL).", "Our DFT code, RPA@r²SCAN dielectric matrix at one q-point with its ground state (8 atoms, 9 k-points, 728 empty bands, 150 eV screening cutoff): 11 s on 4 vCPUs (Intel Xeon).", "Our DFT code, DD-RSH-CAM single point (8 atoms, 75 k-points): 11 s on 16 vCPUs (Intel Xeon).", "Our DFT code, DD-RSH-CAM's screened stand-in single point with band energies (8 atoms, 75 k-points, bands at 2 k-points): 22 s on 16 vCPUs (Intel Xeon).", "Its runs, timed or not, include those on the perfect crystal, and any on an element, but not those behind its hull of competing phases."]}}